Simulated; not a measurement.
{"property": "adsorption energy", "adsorbate": "SiF2", "adsorbate_name": "silicon difluoride", "adsorbate_formula": "F2Si", "surface": "bare α-Al₂O₃(0001)", "series": ["Adsorption of SiF2 on bare oxides, changing the oxide", "Adsorption of SiF2 on α-Al₂O₃(0001), changing how the surface is ended"], "definition": "The energy of the slab with one adsorbate, less those of the relaxed clean slab and the free adsorbate, so that a negative one means binding. It has no zero-point, thermal or spin–orbit term.", "method": "Plane-wave PAW DFT, with a dipole correction and Gaussian smearing of 0.01 eV, extrapolated to none. r²SCAN+rVV10 relaxed the slabs at a cutoff of 570 eV with the Γ point. rev-vdW-DF2, RPBE-D3, HSE06-D3 and ωB97M-V are self-consistent single points on those structures, at 510 eV (570 for ωB97M-V). D3 is the dftd3 library's, with zero damping for RPBE and Becke–Johnson damping for HSE06. The free adsorbate is in a box, at Γ. The DFT code's cutoffs are the middle of a smooth edge, and its single points have its search for lower electronic states. The slab's runs have no spin, and that with the adsorbate was tested for a magnetic state.", "slab": "The slab was cut from the bulk crystal, with 4 Al–O₃–Al layers, of which the lowest is held. Its back is bare and relaxed. Its cell has 56 Al and 84 O, and one adsorbate on one side, which is 0.73 per nm².", "search": "The learned potential PET-MAD with D3 proposed poses from 80 starts and 24 further moves, and a second search proposed other sites for a product. DFT took a few steps in 12 trials, and went on to relax 3. The search was for the whole molecule, and didn't look for its reactions, whose products may lie much lower. Starts were put in contact, so a barrier may lie between the gas and a structure here.", "known_errors": "Against 25 measured energies of small molecules on bare MgO, TiO₂ and ZnO, r²SCAN+rVV10 passed our check. It missed them by 0.12 eV on average (20% of their mean), always binding too strongly, and changes between like cases by 0.08 eV (23%). The other methods' errors in the energies were 9% in rev-vdW-DF2, 17% in RPBE-D3, 24% in HSE06-D3 and 19% in ωB97M-V. None of those adsorbates had F or Si, so this case counts as unchecked. In 76 adsorptions of molecules on silicon and, less often, its oxide and nitride, mostly weak ones, the mean differences from our values corrected to CCSD(T) were 8% (0.05 eV) for r²SCAN+rVV10, 10% for rev-vdW-DF2, 12% for ωB97M-V, 15% for RPBE-D3 and 17% for HSE06-D3. In 70 random cases, two searches that were at least as thorough as this one differed by over 0.05 eV in five (by up to 1.2 eV, or about 50%), and in a sixth only one of them found a minimum with the molecule whole. So a lower structure is missed in a few per cent or more. In 25 cases, 1.3 to 2 times the area moved the energy by 0.02 eV on average (1%), and 0.19 at most. In 27 cases on nine crystalline faces, a slab half as thick again moved it by 0.01 eV on average (1%) and 0.08 at most, but on rutile TiO₂(110) the thickness moved it by up to 0.3 eV (12%).", "doubts": ["Some of these results are doubtful; see the notes after them."], "adsorption_energy_eV": {"r²SCAN+rVV10": -2.1, "rev-vdW-DF2": -1.82, "RPBE-D3": -1.67, "HSE06-D3": -2.0, "ωB97M-V": -1.9}, "agreement": "The 5 functionals agree on the sign. They span 0.43 eV, or 20% of r²SCAN+rVV10's value.", "lower_product_from_another_start": {"about": "So in r²SCAN+rVV10 the whole adsorbate is at best metastable. The barrier to this wasn't calculated and may be high, and other products may lie lower.", "binding": "It is split into Si (bonded to the surface's O) and 2 × F (bonded to the surface's Al). Within the adsorbate 2 Si–F bonds opened. Within the slab 2 Al–O bonds formed.", "energy_from_the_same_zero_eV": {"r²SCAN+rVV10": -3.72, "rev-vdW-DF2": -3.47, "RPBE-D3": -3.35, "HSE06-D3": -3.76, "ωB97M-V": -3.61}}, "in_r²SCAN+rVV10": {"geometry": {"about": "A bond here is a distance within 0.4 Å of the sum of two covalent radii, or 0.3 Å with H.", "binding": "Its Si is bonded to 1 O of the surface; 1 of its F is bonded to 1 Al of the surface.", "bonds_to_the_surface": {"adsorbate Si (which had bonds to 2 F) to surface O (which had bonds to 3 Al)": {"ang": [1.77], "bond_index_ICOBI": [0.62]}, "adsorbate F (which had bonds to 1 Si) to surface Al (which had bonds to 3 O)": {"ang": [1.81], "bond_index_ICOBI": [0.4]}}, "height_of_its_lowest_Si_over_the_outermost_Al_and_O_ang": 1.77, "its_most_changed_bonds_free_and_adsorbed_ang": {"Si–F": [[1.599, 1.89], [1.599, 1.611]]}, "angles_free_and_adsorbed_deg": {"at its bonded Si": [[100.6], [88.7]]}, "largest_move_in_the_slab_but_for_H_ang": {"Al": 0.43}, "shortest_distance_to_its_periodic_images_ang": 10.47}, "parts_of_the_energy_eV": {"straining_the_slab": 1.24, "straining_the_adsorbate": 0.86, "joining_the_two_in_those_shapes": -4.2}, "rVV10's_term_within_the_whole_eV": -0.24, "bader_charges_e": {"net_on_the_adsorbate's_atoms": -0.02, "at_its_closest_bonds_before_and_after": {"adsorbate Si (which had bonds to 2 F)": [1.75, 1.76], "surface O (which had bonds to 3 Al)": [-1.71, -1.73], "adsorbate F (which had bonds to 1 Si)": [-0.88, -0.9], "surface Al (which had bonds to 3 O)": [2.55, 2.58]}}, "dipole_of_the_free_adsorbate_debye": 0.97, "shift_of_the_vacuum_level_on_adsorption_eV": 0.24, "vibrations": {"about": "Harmonic and unscaled. The slab is fixed but for atoms bonded to the adsorbate (unless 6.5 or more times as heavy as their partner), so some modes are partly the slab's. The zero-point change is with all of it fixed. The adsorbed list has only modes with over 12% of their kinetic energy on the adsorbate, so it may lack the Si–O stretching against the surface, in which mostly the slab's lighter atom moves. Modes against the surface are rough, and those under 100 cm⁻¹ aren't listed.", "free_per_cm": [864, 845, 340], "adsorbed_per_cm": [823, 656, 604, 517, 465, 354, 328, 260, 235, 180, 147, 126], "change_of_zero_point_energy_on_adsorption_eV": 0.06}, "other_relaxed_structures": [{"binding": "Its Si is bonded to 1 Al and 1 O of the surface.", "closest_bonds": ["adsorbate Si (which had bonds to 2 F) to surface O (which had bonds to 3 Al), 1.79 Å", "adsorbate Si (which had bonds to 2 F) to surface Al (which had bonds to 3 O), 2.45 Å"], "energy_from_the_same_zero_eV": -1.81}], "structure": {"about": "In Å, from the slab's nearest atom, with z along the outward normal.", "cell_ang": [[12.576, 0.0, 0.0], [-6.288, 10.891, 0.0], [0.0, 0.0, 24.0]], "adsorbate": ["Si -0.44 -0.51 1.63", "F 0.75 -1.46 2.17", "F 0.65 0.99 2.04"], "nearest_atoms_of_the_slab": ["O 0.00 0.00 0.00", "Al 1.28 1.23 0.36", "O 1.85 -1.86 -0.26", "O -0.81 -2.49 -0.22", "Al -2.37 -1.90 0.18", "O 0.95 2.80 -0.21", "O -2.63 -0.29 -0.30", "Al 0.35 -1.45 -1.14", "O 2.76 0.60 -0.18", "Al 2.13 -3.50 0.00", "O -1.68 2.09 -0.21", "Al -1.53 0.66 -1.46", "O 0.82 -4.55 -0.20"]}}, "orbital_levels_from_the_vacuum_eV": {"about": "A thin slab's edges differ from a thick crystal's, and may be those of either face. An empty level within 1.2 eV of the vacuum is left out.", "r²SCAN+rVV10": {"clean_slab_over_the_whole_zone": {"highest_filled": -6.63, "lowest_empty": -1.29}, "free_adsorbate": {"highest_filled": -7.35, "lowest_empty": -2.88}, "with_the_adsorbate_on_the_mesh": {"highest_filled": -6.17, "lowest_empty": -2.16, "shares_of_those_on_the_adsorbate": [0.61, 0.48]}}, "HSE06": {"clean_slab_over_the_whole_zone": {"highest_filled": -7.37}, "free_adsorbate": {"highest_filled": -7.97, "lowest_empty": -2.58}, "with_the_adsorbate_on_the_mesh": {"highest_filled": -6.69, "lowest_empty": -1.89, "shares_of_those_on_the_adsorbate": [0.65, 0.45]}}}, "notes_on_the_results": {"doubts": ["It counts as whole, but has 1 Si–F bond stretched by over 18%, and so has gone part of the way to a reaction."]}, "runs_below": "They are those on the slab with its adsorbate, and any that ran out of memory. The references' had like inputs, and are left out with their warnings. The first steps were stopped after six on purpose, which the DFT code can call a failure.", "run_times": ["search for poses with the learned potential PET-MAD-S 1.6.0 and D3 (143 atoms): 656 s on 16 vCPUs (AMD EPYC).", "r²SCAN+rVV10 first steps from several poses in the DFT code, 4 runs (143 atoms): 76 to 182 s each on 8 vCPUs (AMD EPYC).", "r²SCAN+rVV10 relaxation, 3 runs (143 atoms): 21 to 60 s each on 8 vCPUs (AMD EPYC).", "relaxations with a learned potential, and not DFT (143 atoms): 31 s on one shared H100.", "r²SCAN+rVV10 forces at displaced structures, for vibrations, in the DFT code (143 atoms): 1,160 s on 8 vCPUs (Intel Xeon).", "r²SCAN+rVV10 single point, 3 runs (143 atoms): 65 to 152 s each on 8 vCPUs (AMD EPYC).", "rev-vdW-DF2 and RPBE single points, 2 runs (143 atoms): 24 to 26 s each on 8 vCPUs (AMD EPYC).", "HSE06 single point, 2 runs (143 atoms): 16 to 20 s each on one H200.", "ωB97M-V single point, 2 runs (143 atoms): 17 s each on one H200."]}